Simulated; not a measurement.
{"formula": "RuAg2Zn5", "space_group": "I4/mmm", "property": "plasma frequency and Fermi velocity", "method": {"name": "r²SCAN", "program": "The DFT code and BoltzTraP2 26.3.1", "known_error": "In our tests on 28 metals, its plasma frequencies missed the measured ones by 13% in the median and were mostly too high, most of all in the magnets Fe and FeSn, at 1.7 and 2.6 times the measured."}, "notes": ["BoltzTraP2 interpolated the bands from 161 irreducible k-points. The sums over the Fermi surface are at 300 K, without spin–orbit coupling. The plasma frequency is Drude's, unscreened. All electrons are taken to have one mean free path λ, which isn't calculated. Correlations that make electrons heavier are left out."], "structure": {"cell": {"a": 3.907, "c": 15.199}, "sites": [["Ru", "2a", 0, 0, 0], ["Ag", "4e", 0, 0, 0.2407], ["Zn", "2b", 0, 0, 0.5], ["Zn", "8g", 0, 0.5, 0.1172]], "relaxed_in": "r²SCAN", "starting_structure": "a calculated one from the Alexandria database"}, "values": {"plasma_frequency_eV": 4.71, "rms_fermi_velocity_1e5_m_per_s": 6.09, "resistivity_times_mean_free_path_1e-16_ohm_m2": 15.1, "lowest_plasma_frequency_eV": 4.07, "highest_plasma_frequency_eV": 5.0, "resistivity_times_mean_free_path_along_best_axis_1e-16_ohm_m2": 13.7, "resistivity_times_mean_free_path_along_worst_axis_1e-16_ohm_m2": 19.3}, "ground_state": {"method": "r²SCAN", "program": "dft", "energy_above_hull_meV_per_atom": 32, "magnetic_order": "none"}, "notes_on_the_results": {"notes": ["The plasma frequency is 5.00 eV in the ab plane and 4.07 along c, with a root mean square of 4.71. On their own k-mesh, these sums have 0.33 states per eV and atom at the Fermi level.", "The resistivity times λ is 13.7 × 10⁻¹⁶ Ω m² in the ab plane and 19.3 along c, with a harmonic mean of 15.1."]}, "run_times": {"this_property": ["r²SCAN single point with band energies, 2 runs (8 atoms, 400 k-points): 17 s (bands at 72 k-points) and 18 s (bands at 161 k-points) on 4 vCPUs (AMD EPYC).", "r²SCAN single point with band energies (8 atoms, 400 k-points, bands at 320 k-points): 11 s on 16 vCPUs (AMD EPYC).", "BoltzTraP2, band interpolation and Boltzmann transport, 2 runs (8 atoms, 5 bands): 8 s (72 irreducible k-points) and 8 s (161 irreducible k-points) on 4 vCPUs (AMD EPYC).", "Together these used 6.3 vCPU-minutes."]}}